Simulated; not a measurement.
{"formula": "Sr2InSn", "space_group": "P2_1/m", "property": "optical response and colour of a metal", "method": {"name": "r²SCAN", "program": "dft", "known_error": "In our tests on 21 metals, its reflectance near 633 nm missed the measured one by 4 percentage points in the median, but by 19 to 28 in copper, TiN and AuAl₂, and in an earlier test by 38 in VN."}, "notes": ["The spectrum is that of independent particles, without local fields or spin–orbit coupling. The free electrons' damping isn't calculated, but taken as 0.1 eV. The transitions between bands are smeared by 0.1 eV, and their lifetimes, which would smooth peaks and dips, are left out.", "A reflectance is a flat surface's at normal incidence, and the colour is that of its mirror reflection in daylight. They and ε are means over polarisations. The film is free-standing and has that mean ε, and the sunlight is AM1.5G. The sphere is far smaller than the wavelength, and a value for a range is a mean over photon energy.", "The lowest plasmon is taken as the first energy at which ε₁ rises through zero with an ε₂ under 2, or under 5 if that zero is sharp. The strongest peak of energy loss can lie far higher. Over 8 eV ε₁ often grazes zero, so the plasmon can be many eV wide, and another zero could have counted. Its energy hasn't been tested against measurement."], "structure": {"cell": {"a": 6.638, "b": 4.674, "c": 9.649, "beta": 107.77}, "sites": [["Sr", "2e", 0.2044, 0.25, 0.4285], ["Sr", "2e", 0.7123, 0.25, 0.9327], ["In", "2e", 0.6341, 0.25, 0.2875], ["Sn", "2e", 0.1438, 0.25, 0.7864]], "relaxed_in": "r²SCAN", "starting_structure": "a calculated one from the Alexandria database"}, "values": {"unscreened_plasma_energy_of_free_electrons_eV": 2.13, "least_unscreened_plasma_energy_over_polarisations_eV": 1.08, "polarisation_of_plasmon_and_onset": "in the direction in which the crystal conducts best", "lowest_plasmon_eV": 10.69, "interband_onset_eV": null, "reflectance_percent": {"450 nm": 46, "550 nm": 46, "633 nm": 46, "650 nm": 46}, "permittivity_at_633_nm": {"ε1": 6.4, "ε2": 18}, "interband_ε2": {"0.5 eV": 3.1, "0.75 eV": 5.6, "1 eV": 7.6, "1.25 eV": 14, "1.5 eV": 13, "2 eV": 18, "3 eV": 11, "5 eV": 5.1}, "colour_CIELAB": {"L*": 73, "a*": 2, "b*": -1, "C*": 2}, "sunlight_absorbed_by_an_opaque_piece_percent": 56, "daylight_through_a_10_nm_film_percent": 28, "width_of_hyperbolic_range_eV": 0.31, "absorption_of_a_small_sphere_in_water_um2_per_um3": {"400 to 700 nm": 15, "700 to 1350 nm": 5.5}, "mean_interband_ε2_from_800_to_2500_nm": 8.8}, "ground_state": {"method": "r²SCAN", "program": "dft", "energy_above_hull_meV_per_atom": 11, "magnetic_order": "none"}, "notes_on_the_results": {"notes": ["The free electrons' plasma energy is 2.13 eV (2.9 at 37° from c, 1.9 along b and 1.1 at 20° from a). The plasmon is given for light polarised in the direction in which the crystal conducts best. That polarisation's ε₁ first rises through zero at 0.91 eV, but with an ε₂ of 9.1 that is too damped to count as a plasmon. The lowest zero that is sharp, or has little loss, is the plasmon at 10.69 eV.", "Up to 8 eV, the mean ε₂ of the transitions between bands has a local peak of 19 at 1.9 eV. For light polarised in the direction in which the crystal conducts best, the ε₂ of the transitions between bands is already over 1 at 0.3 eV, the lowest energy that is looked at, so no onset is given. A clear window, in which it stays under 1 just above the plasmon, is looked for only where the plasmon lies under 5 eV.", "At 633 nm, by axis, ε is 1.7 + 28i along b, 4.9 + 8.4i at 42° from c and 13 + 19i at 25° from a. Depending on the polarisation, the reflectance runs from 33 to 58%, a contrast of 25 points.", "The absorption of a small sphere of it in water has no strong, clear peak between 0.5 and 5 eV, but rises to 92 μm² per μm³ by 5 eV. The sphere's plasmon needs ε₁ near −3.5 and a small ε₂.", "From 0.33 eV to 0.64 eV the crystal is hyperbolic: ε₁ is negative for one polarisation and positive for another, and in both larger in size than ε₂. The loss matters least at 0.49 eV, where ε is −26 + 11i at 39° from c and 13 + 5.4i at 22° from a. Its lower end is set by the positive ε₁, and just beyond it ε is 7.7 + 7.9i at 22° from a. Its upper end is set by the negative ε₁, and just beyond it ε is −8.1 + 8.8i at 39° from c."]}, "run_times": {"this_property": ["r²SCAN single point with independent-particle optics (8 atoms, 240 k-points, 120-point k-mesh for the optics, 144 bands, k·p interpolation between the k-points): 1.8 min on 4 vCPUs (AMD EPYC)."]}}